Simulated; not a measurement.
{"formula": "Cu2TiAl", "space_group": "Fm-3m", "property": "surface energy and work function", "of": {"face": "(1 0 0)", "terminations": ["2 Cu, with TiAl at 1.50 Å beneath it as cut", "TiAl, with 2 Cu at 1.50 Å beneath it as cut"]}, "method": {"name": "r²SCAN on a slab", "program": "dft", "known_error": "In our r²SCAN tests, work functions were 0.2 eV too low on average and up to 0.7 (37 faces of 16 crystals), and five elements' mean surface energies within 21% of measurement; compounds' are untested."}, "notes": ["The surface stress is rough: in our test on one face of a metal, it went from 0.8 to 1.9 N/m with the mesh and the thickness.", "The cut breaks 22.4 Cu–Al (2.59 Å), 22.4 Cu–Ti (2.59 Å), 11.2 Cu–Cu (2.99 Å) and 11.2 Ti–Al (2.99 Å) bonds per nm², for the two new faces together.", "The slab's two sides differ, so its energy and stress are their means, and any pair of numbers is in the order of the terminations.", "The slab is bare and stoichiometric. A learned potential (PET-OMat) chose its cut and starting positions, from which r²SCAN relaxed it, with its middle held. A reconstruction may have been missed, and no other thickness was tried."], "values": {"mean_surface_energy_J_per_m2": 2.14, "work_function_eV": [4.59, 4.1], "mean_tensile_surface_stress_averaged_over_directions_N_per_m": 3.2, "outer_atoms_move_out_from_slab_middle_A": [{"Cu": -0.05}, {"Ti": 0.0, "Al": 0.01}]}, "structure": {"cell": {"a": 5.98}, "sites": [["Cu", "8c", 0.25, 0.25, 0.25], ["Ti", "4a", 0, 0, 0], ["Al", "4b", 0.5, 0.5, 0.5]], "relaxed_in": "r²SCAN", "starting_structure": "a measured one from the Crystallography Open Database", "slab": {"atoms": 20, "thickness_A": 15.0, "surface_cell": {"a": 4.23, "b": 4.23, "gamma": 90.0}}}, "ground_state": {"method": "r²SCAN", "program": "dft", "energy_above_hull_meV_per_atom": 0, "magnetic_order": "none"}, "run_times": {"this_property": ["The learned potential PET-OMat, first guess at the structure, which DFT may not use (4 atoms): 7 s on 4 vCPUs (Intel Xeon).", "The learned potential PET-OMat, screening and relaxations of candidate slabs, 3 runs (at most 112 atoms): from 22 s (1 face) to 50 s (7 faces) on 16 vCPUs, summing to 1.7 min.", "r²SCAN relaxation in a fixed cell (28 atoms, 63 k-points, cell with vacuum, 6 steps): 4 s on one H100 GPU.", "r²SCAN relaxation in a fixed cell, 2 runs (cell with vacuum, 5 steps): 38 s (20 atoms, 81 k-points) and 2.3 min (40 atoms, 45 k-points) on 16 vCPUs.", "r²SCAN relaxation in a fixed cell (20 atoms, 81 k-points, cell with vacuum, 5 steps): 36 s on 4 vCPUs (Intel Xeon 6975P-C).", "r²SCAN single point, 5 runs: from 33 s (4 atoms, 4,030 k-points) to 2.3 min (28 atoms, 130 k-points, cell with vacuum) on 4 vCPUs, summing to 4.8 min.", "r²SCAN single point, 3 runs: from 31 s (20 atoms, 169 k-points, cell with vacuum) to 1.9 min (40 atoms, 104 k-points, cell with vacuum) on 16 vCPUs (AMD EPYC), summing to 2.9 min.", "Together these used 2.4 vCPU-hours and 4 s of an H100.", "These runs were for 4 cuts of its faces together."]}}